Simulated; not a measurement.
{"material": "A monolayer of In₂S₃, of α-In₂Se₃'s type, at +2% biaxial strain", "series": ["A monolayer of In₂S₃: the biaxial strain changes"], "method": "Plane-wave PAW DFT in VASP, with static nuclei and a dipole correction, for a free-standing layer. It's relaxed in r²SCAN+rVV10 at 500 eV and 9×9 k-points, and everything is relaxed again in each of r²SCAN, PBEsol and LDA. The strain is from each method's own relaxed lattice (positive is tensile), and is held. No larger cell was tried, so an antipolar or other form could lie lower. HSE06 gives single points on the r²SCAN+rVV10 structures, at 350 eV and 6×6 k-points. Levels are generalised Kohn–Sham ones, on the mesh and the lines of symmetry, or for HSE06 on its mesh and at the main method's edges and valleys. Spin–orbit coupling is left out unless it's named, and starts with spin were tried in r²SCAN+rVV10. The layer's type of structure is assumed, and it may never have been made in that form. The polar form is tested by shaking it and relaxing it again without symmetry, in one cell. A reversal is the same in every cell, on the polar form's lattice. Its path is a climbing-image elastic band without symmetry, by way of the lowest of several forms that lie midway between the polarities. Any other of those that lies under that band's top gets a band too, and the lowest top, to within 1%, is the barrier. It's tested for a lower way beside it, by its curvatures or, if it's a midway form, by a shake. HSE06's barrier is only the highest of its energies at the summits and wells of r²SCAN+rVV10's path, and not its own saddle's. Real layers switch by nuclei and moving walls, so the barrier gives no coercive field or Curie temperature. The FFT grids are set by hand, so that compared runs share them, and VASP warns wherever one is under its accurate size.", "definitions": "The cell is hexagonal, with 5 atoms. In the polar form the planes are stacked as AbBcA from the bottom, so that the lower metal is fourfold and the upper one sixfold, and reversal swaps those. The polar shift is the middle anion's height over the metals' mean. A metal counts as sixfold if its second distance to that anion is under 1.38 times its first, unless both metals' are over 1.3 times and they have slid over 0.3 of the lattice constant from the stacking AbCaB. The potential's step is the electrostatic potential in the vacuum above less that below, and so is positive where the dipole points up. An electron's vacuum level is that much higher below than above. The polarisation is the dipole per area, which is ε₀ times the step. The barrier is the top of the path over the polar form, with that form's lattice held.", "known_errors": ["Against measurements, r²SCAN+rVV10's mean absolute error, as a share of their mean, is 0.4% for lattice constants (16 values; 8% in changes between like cases, with 15 of 16 the right way; mark met); 21% for polar displacements in the types of NbOI₂ and CuInP₂S₆ (8 values, mostly too low; 33% in changes between like cases, with 5 of 5 the right way; mark missed); 5% for the metals' pairing in NbOI₂'s type (3 values, mostly too high; 16% in changes between like cases, with 3 of 3 the right way; mark met); and it's right on whether one cell is polar, antipolar or centred for 17 of 17 compounds (mark met). The marks are our own, and were set beforehand. Nearly all those measurements are of bulk crystals, and some at room temperature. They don't include the lattices of SnS, SnSe, GeS or GeSe, on which the methods differ far more.", "Polarisations and barriers weren't checked against measurements. In an early sample of these monolayers, r²SCAN+rVV10's barriers differ from the RPA's by 4.6% (4 cases, mostly above, and 8% at worst). A barrier depends steeply on the lattice. Repeats with other shakes and four times the search found no lower form, and moved the relaxed barriers by up to 0.2 meV a cell in SnS, GeSe and In₂Se₃, and 2.5 meV (0.9%) in CuInP₂S₆.", "In an early sample, Quantum ESPRESSO differs from VASP by 0.1% (2 cases, mostly below, and 0.8% at worst) in the polarisation, and 3.0% (2 cases, and 47% at worst) in the barrier. Each such percentage is the sum of the differences' sizes over the sum of the values'. A later case can differ by more than the sample's worst.", "Band edges and gaps weren't checked against measurements. These methods' gaps, HSE06's included, are usually under a free layer's quasiparticle gap."], "verdict": {"r²SCAN+rVV10": "The polar form is a local minimum.", "r²SCAN": "The polar form is a local minimum.", "PBEsol": "The polar form is a local minimum.", "LDA": "The polar form is a local minimum.", "methods_agree_on_whether_it_has_a_stable_polar_form": "yes"}, "form_relaxed_from_a_polar_start": {"r²SCAN+rVV10": {"lattice_A": [3.947], "thickness_A": 6.26, "polar_shift_A": 0.39}, "r²SCAN": {"lattice_A": [3.966], "thickness_A": 6.24, "polar_shift_A": 0.391}, "PBEsol": {"lattice_A": [3.938], "thickness_A": 6.25, "polar_shift_A": 0.405}, "LDA": {"lattice_A": [3.902], "thickness_A": 6.21, "polar_shift_A": 0.405}, "r²SCAN+rVV10_bonds_A": ["In: 1 S at 2.39, 3 S at 2.53", "In: 3 S at 2.56, 3 S at 2.79"], "tension_along_x_and_y_N_per_m": {"r²SCAN+rVV10": [2.24, 2.24], "r²SCAN": [2.2, 2.2], "PBEsol": [2.05, 2.05], "LDA": [2.15, 2.15]}, "polarisation_pC_per_m": {"r²SCAN+rVV10": -14.15, "r²SCAN": -13.94, "PBEsol": -12.96, "LDA": -13.29, "HSE06": -14.6}, "potential's_step_V": {"r²SCAN+rVV10": -1.598, "r²SCAN": -1.575, "PBEsol": -1.464, "LDA": -1.501, "HSE06": -1.649}, "gap_eV": {"r²SCAN+rVV10": 1.52, "r²SCAN": 1.506, "PBEsol": 1.089, "PBEsol with spin–orbit coupling": 1.087, "LDA": 1.05, "HSE06": 1.973}, "valence_and_conduction_edges_against_the_vacuum_above_eV": {"r²SCAN+rVV10": [-7.478, -5.957], "r²SCAN": [-7.467, -5.961], "PBEsol": [-7.097, -6.008], "PBEsol with spin–orbit coupling": [-7.094, -6.007], "LDA": [-7.254, -6.204], "HSE06": [-7.814, -5.841]}, "their_places": {"r²SCAN+rVV10": ["0.35 of the way from Γ to M", "Γ"], "PBEsol with spin–orbit coupling": ["0.38 of the way from Γ to M", "Γ"], "HSE06": ["0.35 of the way from Γ to M", "Γ"]}}, "other_forms'_energies_on_that_lattice_meV_per_cell": {"with sixfold metals and the middle anion centred (AbCaB)": {"r²SCAN+rVV10": 101.45, "r²SCAN": 164.7, "PBEsol": 96.82, "LDA": 67.23, "HSE06": 221.27}, "with sixfold metals and the middle anion off-centre": {"r²SCAN+rVV10": 29.81, "r²SCAN": 74.84, "PBEsol": 28.05, "LDA": 7.28}, "polar, but stacked as AbBaC": {"r²SCAN+rVV10": 3.6, "r²SCAN": 3.3, "PBEsol": 4.42, "LDA": 5.42}}, "reversal_with_the_lattice_held": {"barrier_meV_per_cell": {"r²SCAN+rVV10": 42.97, "r²SCAN": 74.84, "PBEsol": 49.0, "LDA": 44.23, "HSE06": 104.43}, "methods_agree_that_the_top_is_above_the_polar_form": "yes", "route": {"r²SCAN+rVV10": "By the form with sixfold metals and the middle anion off-centre, with a top on each side of that.", "r²SCAN": "By the form with sixfold metals and the middle anion off-centre, which is its top to within 0.5 meV.", "PBEsol": "By the form with sixfold metals and the middle anion off-centre, with a top on each side of that.", "LDA": "By the form with sixfold metals and the middle anion off-centre, with a top on each side of that."}, "r²SCAN+rVV10_path": {"note": "The second half is the first one's image.", "distance_over_all_atoms_A": [0.0, 0.3, 0.6, 0.91, 1.22, 1.46, 1.84, 2.17, 2.47], "energy_meV_per_cell": [0.0, 5.0, 16.7, 30.8, 40.7, 43.0, 37.8, 30.8, 31.7], "polar_shift_A": [0.39, 0.38, 0.36, 0.32, 0.27, 0.23, 0.14, 0.07, 0.0], "potential's_step_V": [-1.6, -1.58, -1.52, -1.4, -1.22, -1.05, -0.73, -0.42, 0.0], "bonds_at_the_top_A": ["In: 1 S at 2.42, 1 S at 2.50, 2 S at 2.55", "In: 1 S at 2.52, 1 S at 2.57, 1 S at 2.58, 1 S at 2.73, 1 S at 2.74, 1 S at 3.07"], "largest_force_left_at_the_top_eV_per_A": 0.012}}, "r²SCAN+rVV10_structure_relaxed_from_a_polar_start": {"cell_A": [[3.4182, -1.9735, 0.0], [3.4182, 1.9735, 0.0], [0.0, 0.0, 21.0]], "fractional_positions": {"S": "0.0000 0.0000 0.3511; 0.3333 0.3333 0.5170; 0.0000 0.0000 0.6490", "In": "0.3333 0.3333 0.4034; 0.6667 0.6667 0.5935"}}, "run_times": ["r²SCAN+rVV10 relaxation in VASP, 5 runs (5 atoms): 134 to 279 s each on 8 vCPUs (AMD EPYC).", "r²SCAN+rVV10 single point and bands in VASP (5 atoms): 131 s on 16 vCPUs (AMD EPYC).", "r²SCAN+rVV10 relaxation in VASP, 6 runs (5 atoms): 345 to 1,671 s each on 16 vCPUs (AMD EPYC, Intel Xeon).", "r²SCAN+rVV10 elastic band in VASP, 2 runs (5 atoms): 324 to 1,815 s each on 32 vCPUs (AMD EPYC).", "r²SCAN relaxation in VASP, 4 runs (5 atoms): 115 to 372 s each on 8 vCPUs (AMD EPYC, Intel Xeon).", "r²SCAN single point and bands in VASP (5 atoms): 177 s on 16 vCPUs (AMD EPYC).", "r²SCAN relaxation in VASP, 5 runs (5 atoms): 436 to 1,704 s each on 16 vCPUs (AMD EPYC).", "r²SCAN elastic band in VASP (5 atoms): 1,210 s on 32 vCPUs (AMD EPYC).", "PBEsol relaxation in VASP, 10 runs (5 atoms): 45 to 735 s each on 8 vCPUs (AMD EPYC, Intel Xeon).", "PBEsol single point and bands in VASP (5 atoms): 76 s on 8 vCPUs (AMD EPYC).", "PBEsol single point and bands with spin–orbit coupling in VASP (5 atoms): 206 s on 16 vCPUs (AMD EPYC).", "PBEsol elastic band in VASP (5 atoms): 1,037 s on 32 vCPUs (AMD EPYC).", "LDA relaxation in VASP, 10 runs (5 atoms): 46 to 503 s each on 8 vCPUs (AMD EPYC).", "LDA single point and bands in VASP (5 atoms): 60 s on 8 vCPUs (AMD EPYC).", "LDA elastic band in VASP (5 atoms): 954 s on 32 vCPUs (AMD EPYC).", "HSE06 single point in VASP, 5 runs (5 atoms): 193 to 552 s each on 32 vCPUs (AMD EPYC, Intel Xeon).", "r²SCAN+rVV10 single points with spin in VASP (5 atoms): 545 s on 16 vCPUs (AMD EPYC).", "r²SCAN+rVV10 single points with spin in VASP (5 atoms): 327 s on 8 vCPUs (AMD EPYC)."]}